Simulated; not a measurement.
{"formula": "SrCu3Zr4O12", "space_group": "Im-3", "property": "altermagnetism and spin splitting", "method": {"name": "r²SCAN+U (U = 3 eV on Cu)", "program": "dft", "known_error": "Its classing of a given order agreed with a second analysis for all 137 antiferromagnets in our tests, so it is as sure as the calculated order and structure."}, "notes": ["In the calculated order, spins are opposed in all of the Cu–Cu pairs at 3.90 Å and in none at 5.52 Å. The real crystal's pattern can be another.", "The remaining notes are on the crystal's structure and ground state.", "In our tests on ten oxides and oxychlorides of divalent Cu, the gap in r²SCAN with a U missed measured ones by 0.4 eV on average, and was from 1.0 too narrow to 0.4 too wide.", "r²SCAN+U can choose the wrong magnetic order, or give one to a crystal that really has none."], "values": {"is_altermagnet": false, "largest_spin_moment_within_a_sphere_μB": 0.69}, "structure": {"cell": {"a": 7.806}, "sites": [["Sr", "2a", 0, 0, 0], ["Cu", "6b", 0, 0.5, 0.5], ["Zr", "8c", 0.25, 0.25, 0.25], ["O", "24g", 0, 0.1693, 0.3096]], "relaxed_in": "r²SCAN+U (U = 3 eV on Cu)", "starting_structure": "a calculated one from the Alexandria database"}, "ground_state": {"method": "r²SCAN+U", "program": "dft", "energy_above_hull_meV_per_atom": 58, "magnetic_order": "antiferromagnetic"}, "notes_on_the_results": {"notes": ["It isn't an altermagnet, since a translation takes one spin's atoms to the other's, which makes the two spins' bands the same at every k-point. None of the orders that were searched is one."]}}